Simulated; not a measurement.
{"formula": "Rb2W3O9(TeO3)", "space_group": "P31c", "property": "vacancy", "of": {"defect": "W vacancy", "charge": 0}, "method": {"name": "r²SCAN supercell, relaxed in a fixed cell", "program": "dft", "known_error": "In 25 pure metals the vacancy's energy was 0.3 eV from the measured one on average and up to 1.1 eV off, and five vacancies other than O's in compounds with a gap were 0.2 to 1.1 eV too low; no alloy or metallic compound was checked, and of magnetic compounds only two oxides, whose O vacancies were 0.3 and 0.9 eV too high."}, "notes": ["Only the neutral defect was calculated, though in a crystal with a gap a charged one may cost less.", "The values leave out spin–orbit coupling.", "The remaining notes are on the crystal's structure and ground state.", "In a wide-gap oxide of Ti, V, Nb, Ta, Mo or W, the gap in r²SCAN is typically 0 to 15% below the measured edge of absorption, by our tests.", "With spin–orbit coupling a gap in r²SCAN is usually too narrow, so it needn't be nearer the real one than the gap without."], "caution": "Some of these results are doubtful; see the notes after them.", "structure": {"cell": {"a": 7.315, "c": 12.216}, "sites": [["Rb", "2b", "1/3", "2/3", 0], ["Rb", "2b", "1/3", "2/3", 0.3826], ["W", "6c", 0.1452, 0.339, 0.7137], ["Te", "2a", 0, 0, 0.4549], ["O", "6c", 0.0881, 0.5487, 0.7534], ["O", "6c", 0.1273, 0.248, 0.2033], ["O", "6c", 0.1322, 0.2616, 0.8811], ["O", "6c", 0.1941, 0.3932, 0.5743]], "relaxed_in": "r²SCAN", "starting_structure": "a measured one from the Crystallography Open Database"}, "values": {"formation_energy_with_its_atom_put_in_its_element_eV": null, "element_as": null, "change_of_net_moment_muB": null}, "ground_state": {"method": "r²SCAN", "program": "dft", "energy_above_hull_meV_per_atom": 0, "magnetic_order": "none"}, "notes_on_the_results": {"notes": ["Those differ slightly, which adds to the error of any difference between the runs, and can by itself fail a check.", "Its energy isn't settled. Of the 72 atoms over 5.1 Å away, it moves 1 by more than the 0.5 Å that is allowed. The largest such move is O's 0.55 Å, so the supercell may be too small for it, or the crystal unstable. In a supercell of 108 atoms that repeats every 12.7 Å, the calculation gave 12.61 eV for the vacancy, against bcc W (space group Im-3m). A lone vacancy's energy in this crystal may be very different, so nothing here counts as a value. A learned potential (PET-OMat) gave DFT its first guess. Ten further starting structures for DFT had a new bond or two between the vacancy's anions, or one anion moved into the empty site. One of the first kind gave the lowest form.", "The remaining notes are on the crystal's structure and ground state.", "The crystal's relaxation moved far from the starting structure.", "The ground state's band edges weren't searched for again with spin–orbit coupling, so its gap with that may be too wide."]}, "run_times": {"this_property": ["The learned potential PET-OMat, relaxations of a supercell with a vacancy (107 atoms, 1 defect position): 5.2 min on 16 vCPUs (Intel Xeon).", "r²SCAN relaxation in a fixed cell, 19 runs (4 k-points): from 87 s (108 atoms, 13 steps) to 8.8 min (107 atoms, spin-polarised, 33 steps) on 16 vCPUs, summing to 60 min.", "r²SCAN single point, 25 runs (107 atoms): from 24 s (4 k-points) to 90 s (16 k-points) on 16 vCPUs, summing to 21 min.", "r²SCAN single point, 2 runs (36 atoms): 18 s (12 k-points) and 42 s (48 k-points) on 4 vCPUs (Intel Xeon).", "r²SCAN single point, 2 runs (107 atoms, 4 k-points, spin-polarised): 6.0 to 9.2 min each on 32 vCPUs.", "Together these used 31 vCPU-hours.", "Its runs, timed or not, include those on the perfect crystal, but not any shared ones behind its element's energy."]}}